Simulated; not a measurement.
{"formula": "La3Pd2Sb4", "space_group": "C2/m", "property": "optical response and colour of a metal", "method": {"name": "r²SCAN+rVV10", "program": "dft", "known_error": "In our tests on 21 metals, its reflectance near 633 nm missed the measured one by 4 percentage points in the median, but by 19 to 28 in copper, TiN and AuAl₂, and in an earlier test by 38 in VN."}, "notes": ["The spectrum is that of independent particles, without local fields or spin–orbit coupling. The free electrons' damping isn't calculated, but taken as 0.1 eV. The transitions between bands are smeared by 0.1 eV, and their lifetimes, which would smooth peaks and dips, are left out.", "A reflectance is a flat surface's at normal incidence, and the colour is that of its mirror reflection in daylight. They and ε are means over polarisations. The film is free-standing and has that mean ε, and the sunlight is AM1.5G. The sphere is far smaller than the wavelength, and a value for a range is a mean over photon energy.", "r²SCAN+rVV10 misplaces the f levels of La, so the transitions from or to them are unreliable.", "The lowest plasmon is taken as the first energy at which ε₁ rises through zero with an ε₂ under 2, or under 5 if that zero is sharp. The strongest peak of energy loss can lie far higher. Over 8 eV ε₁ often grazes zero, so the plasmon can be many eV wide, and another zero could have counted. Its energy hasn't been tested against measurement."], "structure": {"cell": {"a": 11.702, "b": 4.697, "c": 9.246, "beta": 108.64}, "sites": [["La", "2a", 0, 0, 0], ["La", "4i", 0.3665, 0, 0.2923], ["Pd", "4i", 0.3118, 0, 0.5971], ["Sb", "4i", 0.0797, 0, 0.3992], ["Sb", "4i", 0.3036, 0, 0.8925]], "relaxed_in": "r²SCAN+rVV10", "starting_structure": "a calculated one from the Alexandria database"}, "values": {"unscreened_plasma_energy_of_free_electrons_eV": 2.57, "least_unscreened_plasma_energy_over_polarisations_eV": 2.21, "polarisation_of_plasmon_and_onset": "in the direction in which the crystal conducts best", "lowest_plasmon_eV": 13.64, "interband_onset_eV": null, "reflectance_percent": {"450 nm": 44, "550 nm": 47, "633 nm": 47, "650 nm": 46}, "permittivity_at_633_nm": {"ε1": 4.8, "ε2": 17}, "interband_ε2": {"0.5 eV": 35, "0.75 eV": 34, "1 eV": 28, "1.25 eV": 20, "1.5 eV": 18, "2 eV": 17, "3 eV": 12, "5 eV": 9.1}, "colour_CIELAB": {"L*": 74, "a*": 0, "b*": 3, "C*": 3}, "sunlight_absorbed_by_an_opaque_piece_percent": 51, "daylight_through_a_10_nm_film_percent": 30, "width_of_hyperbolic_range_eV": 0.0, "absorption_of_a_small_sphere_in_water_um2_per_um3": {"400 to 700 nm": 16, "700 to 1350 nm": 6.2}, "mean_interband_ε2_from_800_to_2500_nm": 27}, "ground_state": {"method": "r²SCAN+rVV10", "program": "dft", "energy_above_hull_meV_per_atom": 99, "magnetic_order": "none"}, "notes_on_the_results": {"notes": ["The free electrons' plasma energy is 2.57 eV (3.0 at 11° from a, 2.5 along b and 2.2 at 30° from c). The plasmon is given for light polarised in the direction in which the crystal conducts best. That polarisation's ε₁ first rises through zero at 0.49 eV, but with an ε₂ of 52 that is too damped to count as a plasmon. The lowest zero that is sharp, or has little loss, is the plasmon at 13.64 eV.", "For light polarised in the direction in which the crystal conducts best, the ε₂ of the transitions between bands is already over 1 at 0.3 eV, the lowest energy that is looked at, so no onset is given. A clear window, in which it stays under 1 just above the plasmon, is looked for only where the plasmon lies under 5 eV.", "At 633 nm, by axis, ε is −0.05 + 20i at 32° from a, 7.0 + 15i along b and 7.5 + 15i at 51° from c. Depending on the polarisation, the reflectance runs from 43 to 54%, a contrast of 11 points.", "The absorption of a small sphere of it in water has no strong, clear peak between 0.5 and 5 eV, but rises to 52 μm² per μm³ by 5 eV. The sphere's plasmon needs ε₁ near −3.5 and a small ε₂.", "From 1.96 eV to 3.37 eV, ε₁ is negative for one polarisation and positive for another, and that is the widest of several such stretches. But to count as hyperbolic it has to be larger in size than ε₂ in both, and no such range is 0.05 eV wide. Within that stretch it comes nearest at 2.24 eV, where ε is −4.3 + 16i at 30° from c and 5.8 + 14i at 48° from a."]}, "run_times": {"this_property": ["r²SCAN+rVV10 single point with independent-particle optics (9 atoms, 240 k-points, 120-point k-mesh for the optics, 178 bands, k·p interpolation between the k-points): 54 s on 16 vCPUs (AMD EPYC)."]}}